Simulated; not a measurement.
{"formula": "Ti4C2AsSe", "space_group": "P-6m2", "property": "plasma frequency and Fermi velocity", "method": {"name": "r²SCAN", "program": "The DFT code and BoltzTraP2 26.3.1", "known_error": "In our tests on 28 metals, its plasma frequencies missed the measured ones by 13% in the median and were mostly too high, most of all in the magnets Fe and FeSn, at 1.7 and 2.6 times the measured."}, "notes": ["BoltzTraP2 interpolated the bands from 176 irreducible k-points. The sums over the Fermi surface are at 300 K, without spin–orbit coupling. The plasma frequency is Drude's, unscreened. All electrons are taken to have one mean free path λ, which isn't calculated. Correlations that make electrons heavier are left out."], "values": {"plasma_frequency_eV": 3.32, "rms_fermi_velocity_1e5_m_per_s": 3.72, "resistivity_times_mean_free_path_1e-16_ohm_m2": 17.3, "lowest_plasma_frequency_eV": 2.83, "highest_plasma_frequency_eV": 3.54, "resistivity_times_mean_free_path_along_best_axis_1e-16_ohm_m2": 14.8, "resistivity_times_mean_free_path_along_worst_axis_1e-16_ohm_m2": 25.7}, "structure": {"cell": {"a": 3.237, "c": 11.759}, "sites": [["Ti", "2g", 0, 0, 0.3445], ["Ti", "2h", "1/3", "2/3", 0.1551], ["C", "2i", "2/3", "1/3", 0.2507], ["As", "1a", 0, 0, 0], ["Se", "1d", "1/3", "2/3", 0.5]], "relaxed_in": "r²SCAN", "starting_structure": "a calculated one from the Open Quantum Materials Database"}, "ground_state": {"method": "r²SCAN", "program": "dft", "energy_above_hull_meV_per_atom": 9, "magnetic_order": "none"}, "notes_on_the_results": {"notes": ["The plasma frequency is 3.54 eV in the ab plane and 2.83 along c, with a root mean square of 3.32. On their own k-mesh, these sums have 0.41 states per eV and atom at the Fermi level.", "The resistivity times λ is 14.8 × 10⁻¹⁶ Ω m² in the ab plane and 25.7 along c, with a harmonic mean of 17.3."]}, "run_times": {"this_property": ["r²SCAN single point with band energies, 2 runs (8 atoms, 576 k-points): 19 s (bands at 72 k-points) and 26 s (bands at 176 k-points) on 4 vCPUs (AMD EPYC).", "r²SCAN single point with band energies (8 atoms, 576 k-points, bands at 320 k-points): 13 s on 16 vCPUs (AMD EPYC).", "BoltzTraP2, band interpolation and Boltzmann transport, 2 runs (8 atoms, 5 bands): 3 s (72 irreducible k-points) and 3 s (176 irreducible k-points) on 4 vCPUs (AMD EPYC).", "Together these used 6.9 vCPU-minutes."]}}